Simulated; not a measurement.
{"formula": "YGe2", "space_group": "Cmmm", "property": "orbital make-up of the electronic states", "method": {"name": "r²SCAN, with Löwdin's projections of the states", "program": "our DFT code", "known_error": "In our tests on 61 crystals, our DFT code and VASP agreed within 0.05 eV on a centre and 1 point on a share nine times in ten, but another choice of orbitals often changes a share by 10 to 60% of itself, and typically moves a centre by 0.1 eV, or by 0.3 for an early metal's d and 0.7 for a metal's p."}, "notes": ["Our DFT code projects the states on free atoms' orbitals, made orthogonal by Löwdin's method, and our own script averages over energy, so counts and shares are approximate.", "A shell's centre is the mean energy of the middle 80% of its filled states, over all its element's atoms, and its marks are the means around their 10% and 90% points. Its count includes its share of the bonds, so a formally empty shell has one too.", "Energies are from the Fermi level, and states are counted down to −17 eV. A shell may have gaps between its marks, so its centre is a mean and needn't be a level. Weight in a distant band can pull a mark far out, and the centre too.", "Densities of states are of both spins, and are converged to about 5%, except beside narrow peaks and in dips. Those at the Fermi level are averaged over about 0.1 eV, so beside a steep edge they take in its tail.", "The rest of the states lies in shells that aren't named, such as most elements' outer s, or in no orbital, as between the atoms. Most metals' empty p shells aren't projected on, so their neighbours' counts and shares take in part of that weight.", "The d shell of Y is wide enough to take in part of the neighbours' states, so its weight in the filled states and at the Fermi level can be too high."], "caution": "The crystal's structure or ground state is in some doubt; see the notes after the results.", "values": {"filled_shells": {"Y 4d": {"electrons_per_atom": 2.2, "centre_eV": -2.69, "lower_mark_eV": -8.6, "upper_mark_eV": -0.5}, "Ge 4s": {"electrons_per_atom": 1.4, "centre_eV": -8.68, "lower_mark_eV": -11.5, "upper_mark_eV": -3.3}, "Ge 4p": {"electrons_per_atom": 2.8, "centre_eV": -3.27, "lower_mark_eV": -8.1, "upper_mark_eV": -0.9}}, "states_at_the_fermi_level_per_eV_per_atom": 0.28, "mean_states_per_eV_per_atom_in_ranges_from_the_fermi_level": {"−1.5 to 0 eV": 0.47, "−0.3 to 0 eV": 0.3, "0 to 0.3 eV": 0.29, "0 to 1.5 eV": 0.38}, "shares_at_the_fermi_level_percent": {"Ge 4p": 46, "Y 4d": 37, "Ge 4s": 13, "the rest": 4}, "states_at_the_fermi_level_per_eV_per_atom_of_its_element": {"Y 4d": 0.31, "Ge 4s": 0.053, "Ge 4p": 0.19}}, "structure": {"cell": {"a": 4.051, "b": 31.938, "c": 3.961}, "sites": [["Y", "4i", 0, 0.4299, 0], ["Y", "4j", 0, 0.3126, 0.5], ["Ge", "2a", 0, 0, 0], ["Ge", "2c", 0.5, 0, 0.5], ["Ge", "4i", 0, 0.1478, 0], ["Ge", "4i", 0, 0.2271, 0], ["Ge", "4j", 0, 0.0995, 0.5]], "relaxed_in": "r²SCAN", "starting_structure": "a calculated one from the Materials Cloud three-dimensional crystals database, as copied in the data set Massive Atomic Diversity"}, "ground_state": {"method": "r²SCAN", "program": "our DFT code", "energy_above_hull_meV_per_atom": 75, "magnetic_order": "none"}, "notes_on_the_results": {"notes": ["Within 1.5 eV of the Fermi level the density of states, per eV and atom and averaged over about 0.1 eV, is highest (0.68) at −1.25 eV. Within 1.5 eV of the Fermi level it is lowest (0.27) at +0.05 eV.", "The remaining notes are on the crystal's structure and ground state.", "Another structure of this formula, one built by analogy with a form of TmGe₂, in space group Cmcm, lies 42 meV per atom below the crystal."]}, "run_times": {"this_property": ["Our DFT code, r²SCAN single point with density of states (12 atoms, 9×9×9 k-mesh, 4,352-point k-mesh for the density of states): 2.5 min on 16 vCPUs (Intel Xeon)."]}}